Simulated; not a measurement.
{"material": "Cu₃Sb", "family": "compounds of solder joints and wire bonds", "design": {"compound": "Cu3Sb", "pad": "Cu", "solder": "Sb"}, "formula": "Cu3Sb", "started_from": "a structure of the plain compound from a list of calculated crystals, which a learned potential may have relaxed", "space_group_of_that_start": "Pmmn", "method": "r²SCAN, at 0 K, with the cell and atoms relaxed and without spin–orbit coupling", "check_against_measurements": {"summary": "For plain compounds the change of volume passed its check against diffraction, where differences between two missed by 1.6 percentage points (root mean square, 106 crystals), or 2.1 for those of Fe and Co (19). Differences in the heat missed calorimetry's by 11 kJ for each mole of atoms on 44 crystals, and by 9 on 8 of Fe and Co. Young's modulus was compared with measurements on 15, one of them calculated in another structure, while Fe₃Al, tried later, gave no value. The energy above rivals is unchecked.", "properties": {"change of volume": {"bar": "met", "least_change_taken_as_resolved": "2.2 percentage points"}, "heat of reaction": {"bar": "missed, with an error in a change of 11 kJ for each mole of atoms, against a bar of 8 and 27 for predicting no change", "least_change_taken_as_resolved": "11.1 kJ/mol of atoms"}, "Young's modulus": {"bar": "missed, with an error in a ratio of a factor of 1.33, against a bar of 1.22 and 1.58 for predicting no change", "least_change_taken_as_resolved": "34%"}}}, "warnings": "The compound is in the lowest of the ordered structures that were tried, which isn't always the one that is known, and it may form only when hot or under pressure. Most measured compounds of Cu, Ni, Fe and Co give out more heat than is calculated, so a positive heat needn't mean that one doesn't form. The rivals are the elements and a list of binary compounds, calculated in the same way, with no solid solutions or ternary compounds. Phonons aren't tested.", "volume_change_on_forming_from_the_solid_elements_percent": -11.28, "heat_of_formation_kJ_per_mole_of_atoms": 9.69, "energy_above_its_rivals_kJ_per_mole_of_atoms": 9.69, "rivals_lowest_mixture_by_shares_of_the_atoms": {"Cu": 0.75, "Sb": 0.25}, "largest_move_of_an_atom_on_relaxing_angstrom": 0.08, "largest_strain_of_the_cells_shape_percent": 2.7, "passes_the_test_of_stability": true, "test_of_stability": "On relaxing, no atom moves by over 0.6 Å and the cell's shape strains by at most 12%. The crystal also lies at most 5 kJ for each mole of atoms above its rivals, or, if the compound without additives already lies above its own rivals, at most 5 kJ more than that.", "volume_cubic_angstrom_per_atom": 14.621, "density_g_per_cm3": 8.87, "structure_before_relaxing": {"cell_angstrom": [[4.3437, 0.0, 0.0], [0.0, 5.4995, 0.0], [0.0, 0.0, 4.9826]], "symbols": ["Cu", "Cu", "Cu", "Cu", "Cu", "Cu", "Sb", "Sb"], "fractional_positions": [[0.5, 0.0, 0.29668], [0.0, 0.5, 0.70332], [0.0, 0.24825, 0.1488], [0.5, 0.25175, 0.8512], [0.0, 0.75175, 0.1488], [0.5, 0.74825, 0.8512], [0.0, 0.0, 0.66001], [0.5, 0.5, 0.33999]]}, "structure_after_relaxing": {"cell_angstrom": [[4.2311, 0.0, 0.0], [0.0, 5.4337, 0.0], [0.0, 0.0, 5.0877]], "symbols": ["Cu", "Cu", "Cu", "Cu", "Cu", "Cu", "Sb", "Sb"], "fractional_positions": [[0.5, 0.0, 0.28049], [0.0, 0.5, 0.71951], [0.0, 0.24601, 0.14476], [0.5, 0.25399, 0.85524], [-0.0, 0.75399, 0.14476], [0.5, 0.74601, 0.85524], [0.0, 0.0, 0.65889], [0.5, 0.5, 0.34111]]}, "hill_moduli_GPa": {"young": 71.9, "bulk": 97.7, "shear": 26.1}, "elastic_constants_in_the_relaxed_structures_axes_GPa": [[176.9, 97.1, 91.0, 0.0, 0.0, 0.0], [97.1, 162.0, 87.0, 0.0, 0.0, 0.0], [91.0, 87.0, 87.1, 0.0, 0.0, 0.0], [0.0, 0.0, 0.0, 20.4, 0.0, 0.0], [0.0, 0.0, 0.0, 0.0, 22.7, 0.0], [0.0, 0.0, 0.0, 0.0, 0.0, 57.3]], "elasticity": "Voigt order xx, yy, zz, yz, xz, xy, with engineering shears, from stresses under strains of about 1% with the atoms relaxed. The moduli are Hill's means for random grains.", "run_times": ["r²SCAN relaxation of the cell, 2 runs (8 atoms): 158 to 421 s each on 16 vCPUs (Intel Xeon).", "r²SCAN relaxation in a strained cell, 9 runs (8 atoms): 77 to 692 s each on 16 vCPUs (AMD EPYC, Intel Xeon).", "r²SCAN bands in the DFT code (8 atoms): 21 s on 16 vCPUs (AMD EPYC)."]}